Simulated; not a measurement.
{"material": "amorphous SiO₂/largely crystalline HfO₂ with an oxide layer of 75% W and 25% Yb", "family": "dipole layers between amorphous silica and largely crystalline hafnia", "design": {"dopant": "W", "codopant": "Yb", "share": 25}, "added_cations_1e14_per_cm2": {"W": 5.44, "Yb": 1.81}, "method": "Learned potentials made this structure. NEP89 quenched the two films, and PET-MAD relaxed them, and then, with every mass set to 25 u, melted the middle of the stack at 5000 K, held it at 3200 K for 4.5 ps, cooled it to 1400 K in 9 ps and then to 100 K, and relaxed it. r²SCAN in VASP at 420 eV (PAW, Γ point, dipole correction) then relaxed it for up to 12 steps, towards 0.12 eV/Å. Atoms tagged 0 stayed where the potentials put them, and those tagged 2 moved as one body. A threshold shift is the vacuum step of a blank, which is the same stack with a layer of HfO₂, less this stack's. The learned potential is poor for open 4f shells, so it melted Lu in place of Yb, and only the DFT relaxation tells the two apart. There Yb is trivalent, with its 4f electrons held in the core, so their levels are left out of the gap. Our DFT code has no PAW file of Eu, Gd or Yb with 4f in the core, so VASP calculated these cells. The undoped ones are our DFT code's.", "check_against_measurements": "This method missed its check: for six elements, differences between mean shifts were 0.32 V off, where 0.25 was allowed and predicting no change gives 0.44. That supports a large change's direction, and not its size. The other quantities are unchecked. No measured shift was compared for W. No measured shift was compared for Yb.", "limits": "There is no silicon channel, gate metal or fixed charge, and the layer was put at the interface by hand. The potentials have no explicit long-range electrostatics. PET-MAD's energies favour large dipoles more than r²SCAN's do, so it probably exaggerates differences between layers. The slab's free faces can set its gap. The melt's height is fixed by an assumed volume for each oxide, which the added thickness mostly repeats.", "note": "This is one small glass. Its step scatters from glass to glass by 0.6 to 1.2 V, depending on the layer, so only the mean of many is a prediction. A state's shares are of its weight inside VASP's PAW spheres, and another division would give other shares.", "zero_of_the_shifts": "The blank only adds HfO₂ to HfO₂, which should shift nothing, yet its vacuum step lies 0.26 ± 0.05 V from that of the stack with no layer, for an unknown cause. So the zero of these shifts is unsure by about that much, and those from the blank were mostly more negative than the measured ones. This layer's mean shift is negative from the blank and positive from the stack with no layer, so the calculation doesn't show which way it moves a threshold.", "threshold_shift_of_all_cells_V": {"mean": -0.183, "standard_error": 0.09, "cells": 126, "mean_from_the_stack_with_no_layer": 0.083}, "r2SCAN": {"vacuum_step_hafnia_less_silica_eV": -1.366, "slab_gap_eV": 2.668, "highest_filled_state_shares": {"Si": 0.0, "O": 0.89, "Hf": 0.09, "W": 0.01, "Yb": 0.01}, "lowest_empty_state_shares": {"Si": 0.0, "O": 0.22, "Hf": 0.06, "W": 0.71, "Yb": 0.01}, "threshold_shift_V": -0.26, "largest_force_left_eV_per_angstrom": 0.239, "dopants": {"W": {"effective_coordination_number": 4.52, "oxygen_bond_angstrom": 1.84, "share_of_its_oxygens_on_Si": 0.22, "share_of_its_oxygens_on_Hf": 0.56}, "Yb": {"effective_coordination_number": 5.15, "oxygen_bond_angstrom": 2.2, "share_of_its_oxygens_on_Si": 0.42, "share_of_its_oxygens_on_Hf": 0.75}}, "Si_O_Si_bridges": 42, "oxygens_on_one_Si": 12, "O_O_bonds": 0}, "structure_from_the_learned_potentials": {"cell_angstrom": [10.5, 10.5, 31.0], "elements": "Si Si O O Si O O Si O Si Si Si O O O O Si Si O O O O Si O O O O O Si O Si O O O O O Si O Si O Si O O O O O O O O O Si O Si Si Si Si O Si O O O O O Si Si O O O O O O Si O O O O O O Hf O O O O O Hf O O Hf O Hf O O Hf O O O Hf Hf O Hf Hf O O Hf O O O O Hf Hf O Hf Hf Hf O O O O Hf O O O O O O O Hf O Hf Hf O O Hf O O O O Hf Hf Hf O Hf O O O W O W O W O O O O W O Yb O O O O O O O Yb O W O O W O O O", "tags": "10011110111001011101001010100101101010011100011111101000111000010011101011221221211222222111112112122221121222212121111222111111212221212121112211111111111111111111111111111", "positions_angstrom": [[9.077, 3.009, 15.822], [10.06, 7.42, 6.595], [2.42, 7.739, 7.733], [3.871, 8.08, 9.988], [0.702, 8.601, 14.135], [0.664, 3.401, 9.792], [6.473, 4.361, 10.916], [6.4, 3.985, 7.141], [6.814, 0.465, 11.425], [2.408, 1.465, 12.313], [10.173, 1.589, 13.327], [7.18, 6.887, 6.288], [9.618, 8.591, 7.646], [4.421, 8.705, 12.496], [2.889, 2.609, 8.657], [0.751, 9.34, 10.065], [0.756, 3.542, 11.396], [7.682, 3.883, 9.912], [6.654, 5.325, 6.198], [0.531, 5.078, 11.802], [2.307, 5.9, 5.937], [6.117, 7.909, 5.558], [4.981, 4.741, 11.443], [0.992, 3.598, 7.131], [4.034, 4.183, 10.3], [8.722, 7.001, 5.729], [10.024, 7.252, 10.859], [6.251, 1.048, 8.705], [8.091, 9.01, 8.011], [8.696, 4.376, 14.98], [3.432, 8.661, 8.583], [2.208, 0.783, 10.857], [2.333, 8.602, 14.352], [0.709, 1.144, 8.579], [10.038, 2.197, 14.805], [4.889, 4.062, 7.711], [9.634, 5.796, 11.415], [2.571, 5.163, 8.412], [4.986, 8.916, 6.183], [2.095, 7.546, 11.662], [1.581, 0.123, 9.529], [0.226, 9.041, 12.666], [0.806, 8.001, 5.691], [0.138, 6.085, 7.355], [6.625, 2.439, 6.56], [8.919, 0.583, 13.078], [8.018, 2.271, 10.03], [8.89, 4.858, 10.348], [10.081, 2.677, 12.126], [8.724, 5.936, 12.758], [3.74, 7.657, 11.534], [2.778, 10.134, 8.576], [0.697, 8.286, 11.287], [1.266, 2.675, 8.466], [3.678, 4.028, 8.777], [6.469, 0.862, 7.08], [4.58, 6.262, 11.727], [7.321, 0.766, 12.934], [10.018, 3.425, 17.081], [7.447, 4.266, 8.34], [7.717, 10.283, 7.024], [4.834, 8.659, 7.789], [3.55, 8.438, 5.496], [7.322, 0.76, 9.903], [1.484, 5.181, 7.186], [7.299, 7.582, 7.774], [2.149, 3.05, 12.045], [8.032, 9.825, 9.461], [2.55, 5.98, 16.135], [5.354, 0.035, 6.155], [1.162, 0.943, 13.268], [2.321, 7.546, 6.118], [4.733, 4.018, 20.715], [8.021, 7.917, 21.836], [3.663, 4.34, 25.453], [6.108, 7.834, 25.5], [2.546, 0.759, 21.898], [6.428, 6.082, 23.688], [7.545, 0.834, 23.968], [0.135, 7.631, 21.305], [3.707, 6.079, 23.492], [3.307, 9.354, 19.483], [8.133, 9.792, 19.791], [8.962, 9.582, 23.491], [7.546, 4.333, 23.974], [8.916, 7.834, 25.449], [3.662, 0.835, 25.444], [2.297, 7.831, 23.97], [6.104, 0.829, 25.493], [7.033, 7.915, 20.035], [2.937, 9.721, 16.87], [7.715, 2.204, 16.099], [9.472, 9.685, 21.368], [5.6, 6.419, 20.6], [8.91, 0.836, 25.445], [6.526, 10.481, 14.1], [1.553, 8.094, 19.903], [10.21, 6.082, 25.077], [8.036, 6.06, 20.061], [2.297, 4.333, 23.974], [4.962, 9.58, 25.072], [6.427, 2.584, 23.686], [1.182, 9.582, 23.69], [6.602, 4.499, 20.056], [7.606, 4.307, 21.819], [6.107, 4.329, 25.504], [8.183, 10.052, 16.82], [8.956, 2.587, 23.492], [4.959, 6.08, 25.08], [2.294, 0.834, 23.973], [3.706, 2.59, 23.494], [9.473, 5.967, 21.487], [7.548, 7.832, 23.974], [3.294, 2.573, 21.261], [1.178, 6.081, 23.683], [10.188, 0.961, 21.685], [6.98, 2.379, 13.269], [2.898, 7.867, 21.657], [9.063, 2.569, 21.394], [8.914, 4.34, 25.45], [3.71, 9.58, 23.488], [1.177, 2.582, 23.683], [2.687, 6.15, 19.583], [5.767, 9.332, 20.867], [10.352, 5.557, 19.266], [7.661, 0.842, 21.864], [2.073, 7.998, 16.35], [8.581, 7.695, 18.343], [10.209, 9.581, 25.079], [3.805, 5.888, 21.331], [0.858, 7.83, 25.5], [0.853, 0.834, 25.502], [4.959, 2.582, 25.079], [7.299, 2.577, 19.893], [0.857, 4.33, 25.5], [2.537, 4.378, 21.892], [3.666, 7.833, 25.442], [3.907, 9.817, 21.385], [10.208, 2.583, 25.077], [6.605, 0.702, 20.151], [0.338, 9.648, 19.792], [6.69, 0.468, 16.227], [6.433, 9.581, 23.68], [8.956, 6.084, 23.492], [9.752, 6.118, 16.471], [5.524, 3.046, 14.186], [3.783, 1.158, 13.041], [9.058, 6.152, 14.601], [9.909, 2.478, 19.491], [4.524, 9.253, 17.806], [10.215, 4.196, 21.627], [4.786, 1.194, 20.857], [7.787, 7.201, 14.976], [7.648, 4.79, 18.082], [9.035, 5.941, 18.139], [4.635, 3.891, 12.801], [9.957, 9.572, 17.725], [5.61, 0.314, 18.179], [0.718, 1.018, 17.581], [2.093, 2.376, 19.65], [4.954, 1.821, 15.365], [3.643, 7.479, 17.618], [4.689, 4.825, 17.937], [0.934, 7.861, 17.988], [4.261, 9.896, 14.098], [0.271, 9.096, 15.629], [0.756, 2.574, 18.375], [5.25, 9.396, 16.071], [5.986, 4.382, 15.106], [3.106, 5.485, 17.817], [1.984, 4.05, 17.82], [5.831, 8.158, 18.399], [0.183, 7.011, 14.217]]}, "structure_after_r2SCAN": {"cell_angstrom": [10.5, 10.5, 31.0], "elements": "Si Si O O Si O O Si O Si Si Si O O O O Si Si O O O O Si O O O O O Si O Si O O O O O Si O Si O Si O O O O O O O O O Si O Si Si Si Si O Si O O O O O Si Si O O O O O O Si O O O O O O Hf O O O O O Hf O O Hf O Hf O O Hf O O O Hf Hf O Hf Hf O O Hf O O O O Hf Hf O Hf Hf Hf O O O O Hf O O O O O O O Hf O Hf Hf O O Hf O O O O Hf Hf Hf O Hf O O O W O W O W O O O O W O Yb O O O O O O O Yb O W O O W O O O", "tags": "10011110111001011101001010100101101010011100011111101000111000010011101011221221211222222111112112122221121222212121111222111111212221212121112211111111111111111111111111111", "positions_angstrom": [[9.11, 2.974, 15.785], [10.06, 7.42, 6.595], [2.42, 7.739, 7.733], [3.865, 8.088, 9.994], [0.695, 8.602, 14.174], [0.686, 3.399, 9.807], [6.485, 4.386, 10.917], [6.4, 3.985, 7.141], [6.773, 0.478, 11.425], [2.409, 1.438, 12.314], [10.157, 1.546, 13.294], [7.18, 6.887, 6.288], [9.618, 8.591, 7.646], [4.399, 8.655, 12.529], [2.889, 2.609, 8.657], [0.746, 9.37, 10.1], [0.77, 3.538, 11.415], [7.684, 3.885, 9.915], [6.654, 5.325, 6.198], [0.535, 5.079, 11.811], [2.307, 5.9, 5.937], [6.117, 7.909, 5.558], [4.985, 4.711, 11.455], [0.992, 3.598, 7.131], [4.056, 4.134, 10.302], [8.722, 7.001, 5.729], [10.026, 7.251, 10.841], [6.251, 1.048, 8.705], [8.091, 9.01, 8.011], [8.832, 4.343, 14.921], [3.432, 8.661, 8.583], [2.244, 0.804, 10.834], [2.325, 8.643, 14.4], [0.709, 1.144, 8.579], [10.025, 2.076, 14.804], [4.889, 4.062, 7.711], [9.641, 5.795, 11.402], [2.571, 5.163, 8.412], [4.986, 8.916, 6.183], [2.08, 7.549, 11.66], [1.586, 0.132, 9.532], [0.204, 9.007, 12.699], [0.806, 8.001, 5.691], [0.138, 6.085, 7.355], [6.625, 2.439, 6.56], [8.907, 0.548, 13.008], [8.011, 2.271, 10.038], [8.902, 4.852, 10.34], [10.081, 2.685, 12.14], [8.73, 5.964, 12.746], [3.722, 7.633, 11.532], [2.778, 10.134, 8.576], [0.681, 8.292, 11.3], [1.266, 2.675, 8.466], [3.678, 4.028, 8.777], [6.469, 0.862, 7.08], [4.523, 6.22, 11.718], [7.313, 0.797, 12.922], [10.024, 3.332, 17.075], [7.447, 4.266, 8.34], [7.717, 10.283, 7.024], [4.834, 8.659, 7.789], [3.55, 8.438, 5.496], [7.311, 0.761, 9.91], [1.484, 5.181, 7.186], [7.299, 7.582, 7.774], [2.154, 3.034, 12.08], [8.022, 9.824, 9.464], [2.456, 6.086, 16.152], [5.354, 0.035, 6.155], [1.136, 0.892, 13.213], [2.321, 7.546, 6.118], [4.789, 4.042, 20.69], [8.098, 7.952, 21.862], [3.771, 4.355, 25.478], [6.216, 7.849, 25.525], [2.643, 0.782, 21.932], [6.536, 6.097, 23.713], [7.653, 0.849, 23.993], [0.222, 7.59, 21.329], [3.815, 6.094, 23.517], [3.378, 9.375, 19.532], [8.206, 9.805, 19.799], [9.07, 9.597, 23.516], [7.654, 4.348, 23.999], [9.024, 7.85, 25.474], [3.77, 0.85, 25.468], [2.404, 7.846, 23.995], [6.211, 0.845, 25.518], [7.079, 7.917, 20.088], [3.002, 9.811, 16.887], [7.651, 2.302, 16.003], [9.515, 9.707, 21.412], [5.671, 6.425, 20.656], [9.018, 0.851, 25.47], [6.518, 10.55, 14.12], [1.618, 8.118, 19.95], [10.318, 6.097, 25.102], [8.096, 6.074, 20.115], [2.405, 4.348, 23.999], [5.069, 9.595, 25.097], [6.535, 2.599, 23.711], [1.29, 9.598, 23.715], [6.687, 4.498, 20.136], [7.709, 4.327, 21.87], [6.215, 4.344, 25.529], [8.221, 10.246, 16.876], [9.063, 2.602, 23.517], [5.067, 6.096, 25.105], [2.401, 0.849, 23.998], [3.814, 2.605, 23.519], [9.552, 5.955, 21.52], [7.656, 7.847, 23.999], [3.372, 2.581, 21.263], [1.286, 6.097, 23.708], [10.26, 0.968, 21.719], [7.079, 2.427, 13.234], [2.969, 7.886, 21.692], [9.157, 2.572, 21.438], [9.022, 4.355, 25.475], [3.818, 9.595, 23.513], [1.284, 2.598, 23.708], [2.758, 6.185, 19.606], [5.852, 9.36, 20.918], [10.391, 5.555, 19.285], [7.754, 0.829, 21.893], [2.08, 8.109, 16.402], [8.588, 7.705, 18.385], [10.317, 9.597, 25.104], [3.864, 5.902, 21.345], [0.966, 7.845, 25.525], [0.96, 0.849, 25.526], [5.066, 2.598, 25.104], [7.372, 2.581, 19.975], [0.965, 4.345, 25.525], [2.643, 4.381, 21.924], [3.774, 7.848, 25.467], [3.993, 9.839, 21.422], [10.316, 2.598, 25.102], [6.678, 0.709, 20.184], [0.382, 9.642, 19.868], [6.683, 0.548, 16.246], [6.54, 9.596, 23.705], [9.064, 6.099, 23.516], [9.715, 6.103, 16.505], [5.706, 3.164, 14.258], [3.754, 1.08, 13.067], [9.074, 6.152, 14.592], [9.981, 2.518, 19.544], [4.572, 9.28, 17.834], [10.299, 4.198, 21.669], [4.866, 1.205, 20.888], [7.784, 7.192, 14.989], [7.635, 4.768, 18.173], [9.038, 5.932, 18.186], [4.721, 3.861, 12.84], [9.901, 9.545, 17.836], [5.649, 0.36, 18.211], [0.748, 0.958, 17.657], [2.188, 2.369, 19.648], [5.009, 1.992, 15.425], [3.672, 7.531, 17.622], [4.641, 4.839, 17.739], [0.972, 7.912, 18.044], [4.294, 9.871, 14.11], [0.253, 9.094, 15.676], [0.807, 2.552, 18.392], [5.328, 9.423, 16.105], [6.145, 4.601, 15.068], [3.07, 5.532, 17.797], [1.956, 4.074, 17.826], [5.885, 8.19, 18.462], [0.202, 7.007, 14.259]]}, "run_times": ["melt and quench of 2 cells with the learned potential PET-MAD, 64 runs (173 atoms): 2,274 to 6,916 s each on 4 vCPUs (AMD EPYC, Intel Xeon).", "r²SCAN relaxation in VASP, 128 runs (173 atoms): 1,358 to 14,206 s each on 16 vCPUs (AMD EPYC, Intel Xeon).", "HSE06 single point in VASP, 4 runs (173 atoms): 2,264 to 3,886 s each on 16 vCPUs (AMD EPYC, Intel Xeon)."]}